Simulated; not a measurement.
{"formula": "NdCo9Si4", "space_group": "I4/mcm", "property": "relaxed structure and formation energy", "method": {"name": "r²SCAN", "program": "our DFT code", "known_error": "On magnetic metals in our tests, it missed measured formation enthalpies by 0.08 eV per atom and volumes by 2% on average. Its competing phases and elements may have used any of our builds. Put on one zero, their energies agreed within 0.13 meV per atom in nine of ten, but about one magnetic run in fifty ended in another state."}, "notes": ["A learned potential took the relaxation's first steps, and DFT finished it. No distortion of lower symmetry was looked for, except any that an order of spins or orbitals brings, so the crystal may be unstable against one.", "The hull is built from a list of measured and predicted phases of these elements, in the same method. Most of those were relaxed by a learned potential and then loosely by DFT, which in a few left the potential's cell as it was.", "The states at the Fermi level are averaged over about 0.1 eV.", "A label such as Co1 counts that element's sites, in the structure's order.", "The formation energy is relative to double hcp Nd, ferromagnetic fcc Co (lower in r²SCAN than its usual form) and diamond Si.", "Our list of phases has no other structure of this formula, so none was compared.", "Nd is calculated as trivalent, with its 4f electrons held in the core, so their moment and levels are left out. Its PAW file is pslibrary's, regenerated with an added f projector that was set by agreement with VASP.", "Holding 4f in the core leaves false steps in formation energy from one lanthanide to the next. The energy above the hull mostly cancels these steps. r²SCAN puts the magnetic metals Cr, Fe and Co too low in energy beside many of their compounds, so one that has been made can seem unstable, most of all where that element is among its competing phases. In our tests, the formation energies of CoSb, Co₂P, Zr₂Co, HfCo₂, FeGe, FeSi and Cr₃Si lay about 0.1 to 0.2 eV per atom above measured ones, but those of Pt's alloys with Cr or Fe (CrPt₃, FePt, FePt₃ and Fe₃Pt) lay about as far below. A frozen 4f shell overstates the lanthanides' contraction.", "r²SCAN can give a metal moments that are too large, or that the real one lacks, and can choose the wrong order."], "values": {"formation_energy_eV_per_atom": -0.391, "energy_above_hull_meV_per_atom": 0, "band_gap_eV": 0.0, "states_at_fermi_level_per_eV_per_atom": 0.38, "unenhanced_sommerfeld_coefficient_mJ_per_K2_per_mol_of_atoms": 0.88, "density_g_per_cm3": 7.63, "volume_Å3_per_atom": 12.23, "magnetic_order_without_4f_moments": "ferromagnetic", "kind_of_order_is_decided_in_this_method": true, "net_moment_without_4f_moments_μB_per_formula_unit": 10.12, "dimensions_of_bonding": 3, "is_polar": false, "nearest_neighbours_Å": {"Co–Co": 2.26, "Co–Si": 2.31, "Nd–Co": 3.13}, "neighbours": {"Nd": "16 Co (8 at 3.13 and 8 at 3.31 Å) and 8 Si at 3.21 Å", "Co1": "4 Si at 2.32 Å and 8 Co (4 at 2.39 and 4 at 2.51 Å) [icosahedron]", "Co2": "6 Co at 2.26 to 2.56 Å, 4 Si (2 at 2.50 and 2 at 2.54 Å) and 2 Nd at 3.31 Å [1 more Co at 3.20 Å]", "Co3": "4 Si (1 at 2.31, 1 at 2.32 and 2 at 2.38 Å), 7 Co at 2.51 to 3.11 Å and 2 Nd at 3.13 Å", "Si": "9 Co at 2.31 to 2.54 Å, 1 Si at 2.87 Å and 2 Nd at 3.21 Å"}, "lowest_mixture_of_other_formulas": [{"formula": "Co3Si", "space_group": "Fm-3m", "share_of_atoms": 0.571, "formation_energy_eV_per_atom": -0.24, "structure_is_by_analogy": true}, {"formula": "NdCo2Si2", "space_group": "I4/mmm", "share_of_atoms": 0.357, "formation_energy_eV_per_atom": -0.693, "structure_is_from": "the Materials Project"}, {"formula": "Co", "share_of_atoms": 0.071}], "energy_above_that_mixture_meV_per_atom": -6}, "structure": {"cell": {"a": 7.693, "c": 11.574}, "sites": [["Nd", "4a", 0, 0, 0.25], ["Co", "4d", 0, 0.5, 0], ["Co", "16k", 0.068, 0.1967, 0], ["Co", "16l", 0.1281, 0.6281, 0.3199], ["Si", "16l", 0.1675, 0.6675, 0.1242]], "relaxed_in": "r²SCAN", "before_relaxation": {"source": "a calculated one from the Materials Project", "space_group": "I4/mcm", "cell": {"a": 7.69, "c": 11.57}, "sites": [["Nd", "4a", 0, 0, 0.25], ["Co", "4d", 0, 0.5, 0], ["Co", "16k", 0.0677, 0.1966, 0], ["Co", "16l", 0.1281, 0.6281, 0.32], ["Si", "16l", 0.1675, 0.6675, 0.1241]]}}, "notes_on_the_results": {"notes": ["The relaxed crystal is itself among the listed phases, one from the Materials Project, and the Materials Project or the COD lists a sample in its space group."]}, "run_times": {"relaxation_and_ground_state": ["The learned potential PET-OMat, first guess at the structure, which DFT may not use (28 atoms): 10 s on 4 vCPUs (Intel Xeon).", "Our DFT code, r²SCAN single point, 7 runs (28 atoms): from 22 s (5×5×5 k-mesh, light settings) to 1.9 min (5×5×5 k-mesh, spin-polarised, light settings) on 4 vCPUs, summing to 4.8 min.", "Our DFT code, r²SCAN single point (28 atoms, 7×7×7 k-mesh, spin-polarised): 4 s on one H100 GPU.", "Our DFT code, r²SCAN relaxation (28 atoms, 5×5×5 k-mesh, spin-polarised, 7 steps): 3.2 min on 4 vCPUs (Intel Xeon Platinum 8488C).", "Our DFT code, r²SCAN single point (28 atoms, 5×5×5 k-mesh, spin-polarised, light settings): 80 s on one H100 GPU.", "Our DFT code, r²SCAN single point, 3 runs (spin-polarised, light settings): from 2.8 min (28 atoms, 5×5×5 k-mesh) to 14 min (56 atoms, 64 k-points) on 16 vCPUs, summing to 28 min.", "Our DFT code, r²SCAN single point (28 atoms, 5×5×5 k-mesh, spin-polarised, light settings): 5.2 min on 32 vCPUs (AMD EPYC).", "Our DFT code, r²SCAN single point (28 atoms, 5×5×5 k-mesh, spin-polarised, light settings): 3.5 min on 4 vCPUs (AMD EPYC 9R45).", "Our DFT code, r²SCAN single point, with its SCF unconverged, 4 runs (spin-polarised, light settings): from 4.1 min (28 atoms, 5×5×5 k-mesh) to 43 min (56 atoms, 64 k-points) on 4 vCPUs, summing to 72 min.", "Our DFT code, r²SCAN single point, 12 runs (spin-polarised): from 49 s (28 atoms, 5×5×5 k-mesh, light settings) to 20 min (56 atoms, 64 k-points, light settings) on 4 vCPUs, summing to 61 min.", "Our DFT code, r²SCAN single point, 3 runs (spin-polarised): from 29 s (28 atoms, 400 k-points) to 4.6 min (112 atoms, 100 k-points) on 16 vCPUs, summing to 7.8 min.", "Our DFT code, r²SCAN relaxation, with its SCF unconverged (28 atoms, 5×5×5 k-mesh, spin-polarised): 3.1 min on 16 vCPUs (AMD EPYC).", "Our DFT code, r²SCAN relaxation (28 atoms, 5×5×5 k-mesh, spin-polarised, 2 steps): 19 min on 16 vCPUs (AMD EPYC).", "Our DFT code, r²SCAN relaxation, 3 runs (spin-polarised, 6 steps): from 1.7 min (56 atoms, 64 k-points) to 5.2 min (112 atoms, 32 k-points) on 16 vCPUs (AMD EPYC), summing to 8.6 min.", "Our DFT code, r²SCAN single point with band energies, 2 runs (28 atoms, 400 k-points, spin-polarised): 2.4 min (bands at 6 k-points) and 3.8 min (bands at 70 k-points) on 4 vCPUs (Intel Xeon).", "Our DFT code, r²SCAN single point with band energies (28 atoms, 400 k-points, bands at 32 k-points, spin-polarised): 4 s on one H100 GPU.", "Together these used 31 vCPU-hours and 89 s of an H100."]}}